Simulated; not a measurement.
{"formula": "Sc2Se3", "space_group": "C2/m", "property": "point defect", "of": {"defect": "interstitial Sc"}, "method": {"name": "HSE06 supercell at one k-point, with the atoms held where r²SCAN left them after a search in PBEsol, and corrected for its size", "program": "VASP 6.6.1, with our DFT code for the band gap and the permittivities, and pydefect 0.10.1 for the correction"}, "notes": ["Charges from +3 to +1 were calculated, in a supercell of 50 atoms whose images lie 10.9 Å apart. There, at one mean-value k-point, away from Γ, VASP relaxed eight defect structures with PBEsol, and then, with r²SCAN, the best at each charge that the defect held. A relaxation stops, often at its first step in the second functional, once it is predicted to gain under 4 meV more in the first or 8 meV in the second, and that gain is counted. One that runs out of steps may have up to 50 meV left. The size correction (after Kumagai and Oba) uses a static permittivity of 22 to 24 by axis.", "Where Sc has a partly filled d or f shell, its levels are less sure, since its structures and spins come from semilocal functionals, and a hybrid too can misplace such a shell.", "Each charge's spin was chosen at a k-point that splits degenerate levels, and in PBEsol unless another came close there, so a higher one may be the true one. Only its likeliest places were calculated, so a lower one may have been missed. Only the nearest neighbours are listed, so longer bonds may be left out."], "caution": "Some of these results are doubtful; see the notes after them.", "structure": {"cell": {"a": 6.67, "b": 11.542, "c": 6.666, "beta": 109.55}, "sites": [["Sc", "2a", 0, 0, 0], ["Sc", "2d", 0, 0.5, 0.5], ["Sc", "4g", 0, 0.3339, 0], ["Se", "4i", 0.2565, 0, 0.7514], ["Se", "8j", 0.2487, 0.3362, 0.7553]], "relaxed_in": "r²SCAN", "starting_structure": "a calculated one from the Alexandria database"}, "values": {"host_band_gap_eV": 1.4, "stable_charges": null, "transition_levels": [{"charges": "+3/+2", "above_valence_band_eV": null, "below_conduction_band_eV": null}, {"charges": "+2/+1", "above_valence_band_eV": null, "below_conduction_band_eV": null}, {"charges": "+1/0", "above_valence_band_eV": null, "below_conduction_band_eV": null}]}, "ground_state": {"method": "r²SCAN", "program": "our DFT code", "energy_above_hull_meV_per_atom": 0, "magnetic_order": "none"}, "notes_on_the_results": {"notes": ["VASP then ran HSE06 on two of the defect's structures and on the perfect cell, with the atoms held. Those are the states that were stable in r²SCAN or might become so, with any other spin that lay lowest in PBEsol but that neither of the two could hold, and the hybrid hasn't tested any other charge. The valence-band top is the perfect cell's highest level, moved by r²SCAN's step from its k-point to the true top, and the gap of 1.4 eV is HSE06's by our DFT code.", "A carrier is widely spread in the hybrid. In so small a cell its exchange with itself and the size correction then make its level too deep, so that isn't settled.", "As the Fermi level rises through the gap, the defect's charge seems to go from +3 to +2, then +1, then 0. (+3/+2) isn't settled, and came out 1.24 eV above the valence-band top and 0.16 eV below the conduction-band bottom. (+2/+1) isn't settled: at a charge of +1, a further electron may well be held like the one before it, but this method can't show by how much. (+1/0) isn't settled: at a charge of +1, a further electron may well be held like the one before it, but this method can't show by how much. It isn't known whether the defect can turn negative.", "Counting from the valence-band top, the study from r²SCAN's energies, in the same gap, has (+3/+2) shallow, about 0.11 eV from the conduction-band bottom by a hydrogen-like model; (+2/+1) shallow, about 0.047 eV from the conduction-band bottom by a hydrogen-like model; (+1/0) shallow, about 0.012 eV from the conduction-band bottom by a hydrogen-like model.", "At a charge of +3, it has 6 Se at 2.70 Å. At a charge of +2, with one unpaired electron and 56% of the atoms' spin on seven Sc, it has 6 Se at 2.69 Å.", "At a charge of +2 a carrier has a wide orbital, which in so small a cell gains up to 0.11 eV too much by exchange with itself, so it may be bound that much less.", "Another form of this crystal is 2 meV per atom lower, so this one may be unstable to a distortion that this supercell can't hold.", "The remaining notes are on the crystal's structure and ground state.", "At its size, the gap in r²SCAN is typically 20 to 40% too narrow, by our tests, and can be under half the real one."], "on_the_method": {"known_error": "This sort of defect wasn't checked systematically, but donors' levels deeper than 0.1 eV were 0.3 eV from measured ones on average, and anion vacancies' 0.5 eV."}}, "run_times": {"this_property": ["Our DFT code, r²SCAN single point (10 atoms, 36 k-points): 6 s on 4 vCPUs (AMD EPYC).", "Our DFT code, HSE06 single point (10 atoms, 4×4×4 k-mesh): 45 s on 16 vCPUs (AMD EPYC).", "Our DFT code, r²SCAN single point with band energies (10 atoms, 84 k-points, bands at 4 k-points): 13 s on 4 vCPUs (AMD EPYC).", "Our DFT code, r²SCAN DFPT Γ-point phonons, permittivity and Born charges with their ground state (10 atoms, 4×4×4 k-mesh, 6×6×6 k-mesh for the density and further k-points of its own for the field's response): 92 s on 16 vCPUs (AMD EPYC).", "pydefect, finite-size charge corrections, 11 runs: 2 to 3 s each on 4 vCPUs, summing to 30 s.", "Its runs, timed or not, include those on the perfect crystal, and the semilocal search for the defect's structures."]}}